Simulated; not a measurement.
{"formula": "C16H17F3N2O2", "space_group": "P-1", "property": "refractive index and optical absorption", "method": {"name": "r²SCAN+rVV10 by independent particles, moved to HSE06's gap, without excitons, local fields, phonons or spin–orbit coupling", "program": "dft", "known_error": "In our tests on three crystals of molecules or rare-gas atoms the refractive index was 6 to 9% too high, partly because their relaxed cells are denser than the measured ones."}, "notes": ["Local fields, which are strong in a molecule or a molecular ion, would lower the index most along its bonds, and can halve the birefringence, though they hardly changed a carbonate's.", "The onsets rest on HSE06's gap, which is too narrow in such crystals, and leave out excitons, which lower a real edge and so take back much of that error, or reverse it. In our two tests, that gap lay 0.3 and 0.4 eV above the measured edge of absorption.", "The remaining notes are on the crystal's structure and ground state.", "In a crystal of molecules, the gap in r²SCAN+rVV10 was typically 35 to 45% narrower than by G₀W₀ in our tests."], "structure": {"cell": {"a": 8.929, "b": 9.39, "c": 10.172, "alpha": 74.4, "beta": 87.4, "gamma": 61.73}, "sites": [["C", "2i", 0.0532, 0.155, 0.2285], ["C", "2i", 0.0867, 0.1715, 0.0914], ["C", "2i", 0.1159, 0.8184, 0.7266], ["C", "2i", 0.1843, 0.1041, 0.3283], ["C", "2i", 0.1571, 0.9544, 0.731], ["C", "2i", 0.1945, 0.5537, 0.6654], ["C", "2i", 0.2191, 0.5261, 0.2449], ["C", "2i", 0.2203, 0.6979, 0.6698], ["C", "2i", 0.2489, 0.1406, 0.0549], ["C", "2i", 0.2417, 0.4931, 0.5432], ["C", "2i", 0.2374, 0.3355, 0.5446], ["C", "2i", 0.3013, 0.4936, 0.1146], ["C", "2i", 0.347, 0.07, 0.2917], ["C", "2i", 0.3505, 0.7039, 0.2386], ["C", "2i", 0.3797, 0.0882, 0.1549], ["C", "2i", 0.428, 0.6603, 0.1104], ["H", "2i", 0.0151, 0.7903, 0.9854], ["H", "2i", 0.0879, 0.6311, 0.2206], ["H", "2i", 0.1579, 0.0898, 0.4347], ["H", "2i", 0.1206, 0.3583, 0.4921], ["H", "2i", 0.2126, 0.4146, 0.3038], ["H", "2i", 0.2206, 0.4741, 0.0517], ["H", "2i", 0.2299, 0.8226, 0.21], ["H", "2i", 0.244, 0.2663, 0.6511], ["H", "2i", 0.2717, 0.1603, 0.9475], ["H", "2i", 0.3325, 0.6998, 0.6264], ["H", "2i", 0.3457, 0.2573, 0.4964], ["H", "2i", 0.427, 0.3802, 0.1409], ["H", "2i", 0.4485, 0.0288, 0.37], ["H", "2i", 0.4358, 0.7191, 0.3001], ["H", "2i", 0.4408, 0.7662, 0.0449], ["H", "2i", 0.4455, 0.4517, 0.8651], ["H", "2i", 0.5067, 0.0626, 0.1268], ["O", "2i", 0.1351, 0.4892, 0.7598], ["O", "2i", 0.3203, 0.6321, 0.0341], ["N", "2i", 0.2865, 0.5866, 0.4486], ["N", "2i", 0.3175, 0.5702, 0.3237], ["F", "2i", 0.0394, 0.1061, 0.6498], ["F", "2i", 0.1571, 0.9745, 0.8572], ["F", "2i", 0.3104, 0.9289, 0.6871]], "relaxed_in": "r²SCAN+rVV10", "starting_structure": "a measured one from the Crystallography Open Database"}, "values": {"refractive_index_at_long_wavelengths": 1.74, "electronic_permittivity": 3.02, "refractive_index_at_589_nm": 1.81, "refractive_index_at_589_nm_by_polarisation": {"perpendicular to the ac plane": 1.64, "at 22° from a": 1.69, "at 24° from c": 2.06}, "birefringence_at_long_wavelengths": 0.311, "birefringence_at_589_nm": 0.423, "abbe_number": 11, "onset_of_direct_absorption_at_1_per_μm_eV": 3.38, "onset_above_band_gap_eV": 0.02, "onset_of_direct_absorption_at_10_per_μm_eV": 3.39, "direct_absorption_at_589_nm_per_μm": 0, "efficiency_of_an_ideal_solar_cell_0.5_μm_thick_by_direct_absorption_percent": 1.3}, "ground_state": {"method": "r²SCAN+rVV10", "program": "dft", "energy_above_hull_meV_per_atom": 311, "magnetic_order": "none"}, "notes_on_the_results": {"notes": ["Every transition is moved up by 0.84 eV, which makes the least direct gap 3.38 eV, as in HSE06. The band gap in HSE06 is 3.36 eV, and without phonons nothing is absorbed between the two.", "The transition across r²SCAN+rVV10's least direct gap, at Γ, is forbidden or nearly so: its Kane energy 2|p|²/m is under 0.01 eV. The first transition at that point whose mean Kane energy is 1 eV or more lies 0.13 eV higher. But absorption is strong just above that gap, so the transition across the least direct gap doesn't describe the edge.", "Some polarisation reaches 1 per μm at 3.38 eV, and each has done so by 4.25 eV. But they don't all reach it at once until 4.47 eV.", "Up to 10 eV, the mean ε₂, smoothed by 0.1 eV, has 6 peaks, of which the lowest in energy and the most prominent are 4.6 at 3.5 eV, 0.85 at 4.5 eV, 2.6 at 5.7 eV and 3.9 at 6.2 eV.", "The remaining notes are on the crystal's structure and ground state.", "Its volume ends 8% smaller than in the measured structure from which it began. The calculation leaves out thermal and zero-point expansion."]}, "run_times": {"this_property": ["HSE06 single point with band energies (80 atoms, 12 k-points, bands at 6 k-points): 41 s on 32 vCPUs (Intel Xeon).", "r²SCAN+rVV10 single point with independent-particle optics (80 atoms, 36 k-points, 306 bands, k·p interpolation between the k-points): 1.7 min on 16 vCPUs (Intel Xeon).", "r²SCAN+rVV10 single point with independent-particle optics (80 atoms, 36 k-points, 1 k-point for the optics, 109 empty bands): 94 s on 16 vCPUs (Intel Xeon).", "Together these used 74 vCPU-minutes."]}}